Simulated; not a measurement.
{"formula": "CoGa3", "space_group": "Cmcm", "property": "altermagnetism and spin splitting", "method": {"name": "r²SCAN", "program": "dft", "known_error": "Its classing of a given order agreed with a second analysis for all 137 antiferromagnets in our tests, so it is as sure as the calculated order and structure."}, "notes": ["The remaining notes are on the crystal's structure and ground state.", "r²SCAN puts the magnetic metals Cr, Fe and Co too low in energy beside many of their compounds, so one that has been made can seem unstable, most of all where that element is among its competing phases.", "r²SCAN can give a metal moments that are too large, or that the real one lacks, and can choose the wrong order."], "caution": "The crystal's structure or ground state is in some doubt; see the notes after the results.", "values": {"is_altermagnet": false, "largest_spin_moment_within_a_sphere_μB": 0.71}, "structure": {"cell": {"a": 3.099, "b": 8.891, "c": 8.277}, "sites": [["Co", "4c", 0, 0.2342, 0.25], ["Ga", "4c", 0, 0.9521, 0.25], ["Ga", "8f", 0, 0.3621, 0.5431]], "relaxed_in": "r²SCAN", "starting_structure": "a calculated one from the Alexandria database"}, "ground_state": {"method": "r²SCAN", "program": "dft", "energy_above_hull_meV_per_atom": 77, "magnetic_order": "antiferromagnetic"}, "notes_on_the_results": {"notes": ["In the calculated order, spins are parallel out to 3.10 Å, and opposed in all of the Co–Co pairs at 4.43 Å and in none at 4.71 Å. The real crystal's pattern can be another.", "It isn't an altermagnet, since an inversion takes one spin's atoms to the other's, which makes the two spins' bands the same at every k-point. None of the orders that were searched is one.", "The remaining notes are on the crystal's structure and ground state.", "The crystal lies 77 meV per atom above another structure of this formula, a measured one (COD 1536084) in space group P4_2/mnm."]}}